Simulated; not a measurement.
{"formula": "RbCuZrSe3", "space_group": "Cmcm", "property": "the gap in a hybrid that is tuned to an exact condition in this crystal", "method": {"name": "an optimally tuned hybrid, starting from the crystal as relaxed in r²SCAN+rVV10", "program": "Our DFT code; Quantum ESPRESSO 7.5 and the patched development version 8.0dev_s227 for the tuning; Wannier90 4.0.3", "run_in": "an optimally tuned hybrid with spin–orbit coupling", "in_general": "It is a PBE-based variant of Wing et al.'s hybrid (arXiv:2012.03278). Exact exchange has a share 1/ε∞ at long range. At short range it is tuned until removing an electron from a valence Wannier function costs its level's depth. Elements beyond Ni bring spin–orbit coupling. On 16 simple solids' measured cells, ours missed measured gaps by 0.13 eV on average, 0.4 at worst, allowing for omitted zero-point motion. Quantum ESPRESSO gives the energies, Wannier90 the function, pydefect the images' term and our DFT code the bands. Our own scripts find the share and the function's level and spread, and take spin–orbit coupling and off-mesh edges from a simpler hybrid.", "caveats": ["With r²SCAN's permittivity in place of a hybrid's, this version's gaps lay 0.1 eV under the published method's on average in 16 solids, and 0.3 eV under at most."]}, "notes": ["The crystal as relaxed in r²SCAN+rVV10 was calculated, with no atom moved, in a hybrid based on PBE whose share of exact exchange changes smoothly with the distance between electrons, from one value to another, and is half-way at 1.3 Å. That distance, set by a range parameter of 0.2 per bohr, is held fixed. Quantum ESPRESSO and Wannier90 tuned the share, and our DFT code gave the bands."], "caution": "Some of these results are doubtful; see the notes after them.", "values": {"band_gap_by_the_optimally_tuned_hybrid_in_eV": 1.24, "excess_of_the_least_direct_gap_over_the_band_gap_by_the_optimally_tuned_hybrid_in_eV": 0, "tuned_share_of_exact_exchange_at_short_range_in_%": 32, "spread_of_the_Wannier_function_that_it's_tuned_on_in_Å²": 2.57}, "structure": {"cell": {"a": 3.891, "b": 15.067, "c": 10.187}, "sites": [["Rb", "4c", 0, 0.2543, 0.25], ["Cu", "4c", 0, 0.5346, 0.25], ["Zr", "4a", 0, 0, 0], ["Se", "4c", 0, 0.9374, 0.25], ["Se", "8f", 0, 0.3791, 0.5518]], "relaxed_in": "r²SCAN+rVV10", "starting_structure": "a calculated one from the Alexandria database"}, "notes_on_the_results": {"notes": ["At long range the share is 11.5%, the inverse of the electronic permittivity, which by perturbation theory in r²SCAN is 8.70, the mean of the principal values 4.86, 10.13 and 11.11. One share is a rough description of screening that differs so much by direction.", "The share at short range was tuned on a Wannier function of the topmost isolated valence bands (14 per formula unit). Of the functions nearest to Se, which make up 78% of the levels near the valence top, it had the highest mean level in a first trial. Its centre is at Se, and its spread is 2.57 Å².", "In exact theory, taking an electron out of the highest filled level costs just that level's depth. A solid's bands are too spread out to show whether a hybrid obeys this, so it is asked of the function. In a cell of 36 atoms, with 0.26 eV added for the hole's periodic images, taking the electron out cost 0.13 eV more than the depth at a share of 25%, and within 0.01 eV of the depth at a share of 32%. A straight line through those gives the tuned share, 32.0%. An error of a tenth in the images' term would move that by 1.5 points.", "Band gap in the tuned hybrid, with spin–orbit coupling: 1.24 eV, direct, at Γ. Without the coupling the band gap is 1.29 eV. The change that the coupling makes was found on a coarser k-mesh."]}, "run_times": {"this_calculation": ["Our DFT code, r²SCAN DFPT permittivity and Born charges with their ground state (12 atoms, 144 k-points, further k-points of its own for the field's response): 97 s on 16 vCPUs (AMD EPYC).", "pydefect, image-charge correction: 2 s on 4 vCPUs (AMD EPYC).", "Our DFT code, PBE-based global hybrid single point, 2 runs (12 atoms): 40 s (20 k-points) and 3.4 min (81 k-points) on 16 vCPUs.", "Our DFT code, PBE-based global hybrid single point with band energies, 2 runs (12 atoms): 67 s (20 k-points, bands at 4 k-points) and 3.1 min (81 k-points, bands at 5 k-points) on 16 vCPUs (AMD EPYC).", "Our DFT code, range-separated hybrid single point, 2 runs (12 atoms): 39 s (20 k-points) and 1.7 min (81 k-points) on 16 vCPUs (AMD EPYC).", "Our DFT code, r²SCAN+SOC single point with band energies (12 atoms, 40 k-points, with a search for the band edges over many further k-points): 24 s on 16 vCPUs (AMD EPYC).", "Our DFT code, PBE-based global hybrid+SOC single point (12 atoms, 20 k-points): 10 min on 16 vCPUs (Intel Xeon)."]}}